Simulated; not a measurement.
{"formula": "Th2Au3Ga", "space_group": "Pmm2", "property": "orbital make-up of the electronic states", "method": {"name": "r²SCAN, with Löwdin's projections of the states", "program": "our DFT code", "known_error": "In our tests on 61 crystals, our DFT code and VASP agreed within 0.05 eV on a centre and 1 point on a share nine times in ten, but another choice of orbitals often changes a share by 10 to 60% of itself, and typically moves a centre by 0.1 eV, or by 0.3 for an early metal's d and 0.7 for a metal's p."}, "notes": ["Our DFT code projects the states on free atoms' orbitals, made orthogonal by Löwdin's method, and our own script averages over energy, so counts and shares are approximate.", "A shell's centre is the mean energy of the middle 80% of its filled states, over all its element's atoms, and its marks are the means around their 10% and 90% points. Its count includes its share of the bonds, so a formally empty shell has one too.", "Energies are from the Fermi level, and states are counted down to −12 eV, or −17 for Th 6d, Ga 4s and Ga 4p. A shell may have gaps between its marks, so its centre is a mean and needn't be a level. Weight in a distant band can pull a mark far out, and the centre too.", "Densities of states are of both spins, and are converged to about 5%, except beside narrow peaks and in dips. Those at the Fermi level are averaged over about 0.1 eV, so beside a steep edge they take in its tail.", "The rest of the states lies in shells that aren't named, such as most elements' outer s, or in no orbital, as between the atoms. Most metals' empty p shells aren't projected on, so their neighbours' counts and shares take in part of that weight.", "The d shell of Th is wide enough to take in part of the neighbours' states, so its weight in the filled states and at the Fermi level can be too high.", "The f shell of Th is empty in the free atom, so its count is mixed in from other states, and its weight in the filled states and at the Fermi level depends much on the projection.", "These states are calculated without spin–orbit coupling, which would split Au 5d, Th 5f and Th 6d."], "caution": "The crystal's structure or ground state is in some doubt; see the notes after the results.", "values": {"filled_shells": {"Th 6d": {"electrons_per_atom": 2.9, "centre_eV": -2.8, "lower_mark_eV": -6.6, "upper_mark_eV": -0.3}, "Th 5f": {"electrons_per_atom": 0.5, "centre_eV": -2.03, "lower_mark_eV": -5.7, "upper_mark_eV": -0.2}, "Au 5d": {"electrons_per_atom": 9.5, "centre_eV": -5.19, "lower_mark_eV": -6.4, "upper_mark_eV": -3.8}, "Ga 4s": {"electrons_per_atom": 1.2, "centre_eV": -6.58, "lower_mark_eV": -8.4, "upper_mark_eV": -2.4}, "Ga 4p": {"electrons_per_atom": 2.3, "centre_eV": -2.61, "lower_mark_eV": -6.0, "upper_mark_eV": -0.4}}, "states_at_the_fermi_level_per_eV_per_atom": 0.58, "mean_states_per_eV_per_atom_in_ranges_from_the_fermi_level": {"−1.5 to 0 eV": 0.59, "−0.3 to 0 eV": 0.69, "0 to 0.3 eV": 0.61, "0 to 1.5 eV": 0.71}, "shares_at_the_fermi_level_percent": {"Th 6d": 48, "Th 5f": 17, "Ga 4p": 13, "Au 5d": 5, "Ga 4s": 1, "the rest": 16}, "states_at_the_fermi_level_per_eV_per_atom_of_its_element": {"Th 6d": 0.83, "Th 5f": 0.3, "Au 5d": 0.063, "Ga 4s": 0.035, "Ga 4p": 0.45}}, "structure": {"cell": {"a": 3.587, "b": 4.666, "c": 8.124}, "sites": [["Th", "1a", 0, 0, 0], ["Th", "1b", 0, 0.5, 0.4877], ["Au", "1c", 0.5, 0, 0.3322], ["Au", "1c", 0.5, 0, 0.674], ["Au", "1d", 0.5, 0.5, 0.1466], ["Ga", "1d", 0.5, 0.5, 0.8224]], "relaxed_in": "r²SCAN", "starting_structure": "a calculated one from the Alexandria database"}, "ground_state": {"method": "r²SCAN", "program": "our DFT code", "energy_above_hull_meV_per_atom": 9, "magnetic_order": "ferromagnetic"}, "notes_on_the_results": {"notes": ["Within 1.5 eV of the Fermi level the density of states, per eV and atom and averaged over about 0.1 eV, is highest (1.29) at the upper end of that range. Within 1.5 eV of the Fermi level it is lowest (0.50) at −0.50 eV.", "The remaining notes are on the crystal's structure and ground state.", "DFT often gives a metal weak moments that the real one lacks, so this one's may not be real."]}, "run_times": {"this_property": ["Our DFT code, r²SCAN single point with density of states (6 atoms, 400 k-points, 2,016-point k-mesh for the density of states, spin-polarised): 1.8 min on 16 vCPUs (Intel Xeon)."]}}